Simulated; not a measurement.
{"formula": "Cs2Te3", "space_group": "Cmc2_1", "property": "point defect", "of": {"defect": "Sb on Te's site", "site": ["Te", "4a", 0, 0.2808, 0.6539]}, "method": {"name": "DD-RSH-CAM supercell at one k-point, with the atoms held where r²SCAN+rVV10 left them after a search in PBEsol, and corrected for its size", "program": "VASP 6.6.1, with our DFT code for the band gap and the permittivities, our DFT code for the search for higher spins, and pydefect 0.10.1 for the correction", "known_error": "Four deep acceptors' levels were 0.4 to 1.2 eV deeper than measured."}, "notes": ["Charges from +1 to −1 were calculated, in a supercell of 50 atoms whose images lie 12.1 Å apart. There, at one mean-value k-point, away from Γ, VASP relaxed eleven defect structures with PBEsol, and then, with r²SCAN+rVV10, the best at each charge that the defect held. A relaxation stops, often at its first step in the second functional, once it is predicted to gain under 4 meV more in the first or 8 meV in the second, and that gain is counted. One that runs out of steps may have up to 50 meV left. The size correction (after Kumagai and Oba) uses a static permittivity of 6.0 to 14.5 by axis. Of two sites it is on the one that is lowest at a charge of −1, by 0.48 eV in PBEsol. Its other charges were started only there, and on another site its levels may differ.", "Only the nearest neighbours are listed, so longer bonds may be left out.", "The remaining notes are on the crystal's structure and ground state.", "Without spin–orbit coupling, a narrow gap in r²SCAN+rVV10 of a compound of Sb, Te, Hg or Tl can be too wide as well as too narrow."], "caution": "Some of these results are doubtful; see the notes after them.", "values": {"host_band_gap_eV": 1.41, "stable_charges": [1, 0, -1], "transition_levels": [{"charges": "+1/0", "above_valence_band_eV": null, "below_conduction_band_eV": null}, {"charges": "0/-1", "above_valence_band_eV": 1.33, "below_conduction_band_eV": 0.09}]}, "structure": {"cell": {"a": 8.581, "b": 12.132, "c": 8.567}, "sites": [["Cs", "4a", 0, 0.0802, 0], ["Cs", "4a", 0, 0.4095, 0.2168], ["Te", "4a", 0, 0.2808, 0.6539], ["Te", "8b", 0.2495, 0.3326, 0.8516]], "relaxed_in": "r²SCAN+rVV10", "starting_structure": "a calculated one from the Materials Project"}, "ground_state": {"method": "r²SCAN+rVV10", "program": "our DFT code", "energy_above_hull_meV_per_atom": 0, "magnetic_order": "none"}, "notes_on_the_results": {"notes": ["VASP then ran DD-RSH-CAM on three of the defect's structures and on the perfect cell, with the atoms held. Those are the states that were stable in r²SCAN or might become so, and the hybrid hasn't tested any other charge. The valence-band top is the perfect cell's highest level, moved by r²SCAN's step from its k-point to the true top, and the gap of 1.4 eV is DD-RSH-CAM's by our DFT code. These values leave out spin–orbit coupling, which narrows the ground state's gap by 0.05 eV. DD-RSH-CAM's share of exact exchange falls from 100% at short range to 13% at long range, which is the inverse of the crystal's electronic permittivity, and is half way between at 0.4 Å.", "As the Fermi level rises through the gap, the defect's charge goes from +1 to 0, then −1. (0/−1) lies 1.33 eV above the valence-band top and 0.09 eV below the conduction-band bottom.", "At a charge of −1, it has 2 Te at 2.85 Å, where Te had 2 Te at 2.80 Å. At a charge of 0, with one unpaired electron and 56% of the atoms' spin on one Sb, it has 2 Te at 2.78 Å, where Te had 2 Te at 2.80 Å. At a charge of +1, it has 2 Te at 2.74 Å, where Te had 2 Te at 2.80 Å, and lies 0.4 Å off the site.", "Where a closed shell's last filled and first empty orbitals lay close in energy and were at least partly localised, our DFT code relaxed it in r²SCAN+rVV10 both without spin and as a triplet. For the charge of +1, where they lay 0.29 eV apart, the triplet puts a hole into the valence band, and so isn't counted as a state of the defect; its total energy is 0.18 eV higher than the closed shell's. For the charge of −1, where they lay 0.45 eV apart, the triplet puts an electron into the conduction band, and so isn't counted as a state of the defect; its total energy is 0.40 eV higher than the closed shell's. Our DFT code then ran DD-RSH-CAM on both spins, each held at its own structure in r²SCAN+rVV10. In DD-RSH-CAM the triplet at +1 puts a carrier into a band. At the closed shell's structure instead, the triplet lies 0.36 eV higher than the closed shell. In DD-RSH-CAM the triplet at −1 puts a carrier into a band. At the closed shell's structure instead, the triplet puts a carrier into a band. No state with opposed spins and no net moment was sought.", "At a charge of +1, DD-RSH-CAM leaves a force of 0.7 eV/Å, net of any in the perfect cell, on an atom, so that state might gain up to some tenths of an eV by relaxing.", "The level (0/−1) lies so near the conduction-band bottom that the charge −1 may not be stable.", "With two or more holes, this defect may have a lower structure than the search found, since the atoms around it can then bond or move in more ways than were tried. So the values that this is likeliest to change aren't given, and the others are for the structures that were found."]}, "run_times": {"this_property": ["Our DFT code, r²SCAN DFPT permittivity and Born charges with their ground state (10 atoms, 60 k-points, 84-point k-mesh for the density and further k-points of its own for the field's response): 3.6 min on 4 vCPUs (AMD EPYC 9R45).", "Our DFT code, RPA@r²SCAN dielectric matrix at one q-point with its ground state (10 atoms, 2 k-points, 1,860 empty bands, 150 eV screening cutoff): 96 s on 16 vCPUs (AMD EPYC).", "Our DFT code, DD-RSH-CAM single point (10 atoms, 48 k-points): 59 s on 32 vCPUs (AMD EPYC).", "Our DFT code, DD-RSH-CAM's screened stand-in single point with band energies (10 atoms, 48 k-points, bands at 3 k-points): 3.0 min on 32 vCPUs (Intel Xeon).", "Our DFT code, r²SCAN single point, 2 runs (10 atoms): 14 s (3×3×3 k-mesh) and 29 s (90 k-points) on 4 vCPUs (AMD EPYC).", "Our DFT code, r²SCAN single point with band energies (10 atoms, 60 k-points, bands at 78 k-points): 23 s on 16 vCPUs (AMD EPYC).", "Our DFT code, r²SCAN single point with band energies (10 atoms, 60 k-points, bands at 17 k-points): 37 s on 4 vCPUs (AMD EPYC).", "Our DFT code, HSE06 single point with band energies (10 atoms, 48 k-points, bands at 3 k-points): 2.4 min on 32 vCPUs (Intel Xeon).", "Our DFT code, r²SCAN single point with band energies (10 atoms, 48 k-points, bands at 4 k-points): 20 s on 4 vCPUs (AMD EPYC).", "Our DFT code, r²SCAN DFPT Γ-point phonons, permittivity and Born charges with their ground state (10 atoms, 60 k-points, 240-point k-mesh for the density and further k-points of its own for the field's response): 5.3 min on 16 vCPUs (Intel Xeon).", "pydefect, finite-size charge corrections, 19 runs: 2 to 3 s each on 4 vCPUs, summing to 47 s.", "Our DFT code, r²SCAN+rVV10 relaxation of a supercell's atoms, to compare its spins, 4 runs (50 atoms, 1 k-point): from 71 s (3 steps) to 5.0 min (spin-polarised, 5 steps) on 4 vCPUs (Intel Xeon), summing to 12 min.", "Our DFT code, DD-RSH-CAM single point of a supercell, to compare its spins, 6 runs (50 atoms, 1 k-point): from 2.8 min to 22 min (spin-polarised) on 4 vCPUs (Intel Xeon), summing to 61 min.", "Its runs, timed or not, include those on the perfect crystal, and the semilocal search for the defect's structures."]}}